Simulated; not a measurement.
{"formula": "CaNi2Zn4", "space_group": "I4/mmm", "property": "optical response and colour of a metal", "method": {"name": "r²SCAN", "program": "dft", "known_error": "In our tests on 21 metals, its reflectance near 633 nm missed the measured one by 4 percentage points in the median, but by 19 to 28 in copper, TiN and AuAl₂, and in an earlier test by 38 in VN."}, "notes": ["The spectrum is that of independent particles, without local fields or spin–orbit coupling. The free electrons' damping isn't calculated, but taken as 0.1 eV. The transitions between bands are smeared by 0.1 eV, and their lifetimes, which would smooth peaks and dips, are left out.", "A reflectance is a flat surface's at normal incidence, and the colour is that of its mirror reflection in daylight. They and ε are means over polarisations. The film is free-standing and has that mean ε, and the sunlight is AM1.5G. The sphere is far smaller than the wavelength, and a value for a range is a mean over photon energy. The dip is the lowest clear local minimum from 390 to 750 nm, and its place is only rough.", "The lowest plasmon is taken as the first energy at which ε₁ rises through zero with an ε₂ under 2, or under 5 if that zero is sharp. The strongest peak of energy loss can lie far higher. Over 8 eV ε₁ often grazes zero, so the plasmon can be many eV wide, and another zero could have counted. Its energy hasn't been tested against measurement."], "structure": {"cell": {"a": 6.372, "c": 4.997}, "sites": [["Ca", "2a", 0, 0, 0], ["Ni", "4d", 0, 0.5, 0.25], ["Zn", "8h", 0.3054, 0.3054, 0]], "relaxed_in": "r²SCAN", "starting_structure": "a calculated one from the Alexandria database"}, "values": {"unscreened_plasma_energy_of_free_electrons_eV": 4.57, "least_unscreened_plasma_energy_over_polarisations_eV": 3.67, "polarisation_of_plasmon_and_onset": "across c", "lowest_plasmon_eV": 12.65, "interband_onset_eV": null, "reflectance_percent": {"450 nm": 47, "550 nm": 44, "633 nm": 51, "650 nm": 51}, "permittivity_at_633_nm": {"ε1": -2.3, "ε2": 13}, "dip_in_reflectance": {"wavelength_nm": 530, "reflectance_percent": 43}, "interband_ε2": {"0.5 eV": 80, "0.75 eV": 40, "1 eV": 28, "1.25 eV": 19, "1.5 eV": 15, "2 eV": 12, "3 eV": 14, "5 eV": 6.5}, "plasmonic_quality_−ε1/ε2_at_633_nm": 0.18, "colour_CIELAB": {"L*": 74, "a*": 5, "b*": -1, "C*": 5}, "sunlight_absorbed_by_an_opaque_piece_percent": 39, "daylight_through_a_10_nm_film_percent": 35, "width_of_hyperbolic_range_eV": 0.0, "absorption_of_a_small_sphere_in_water_um2_per_um3": {"400 to 700 nm": 18, "700 to 1350 nm": 6.2}, "mean_interband_ε2_from_800_to_2500_nm": 31}, "ground_state": {"method": "r²SCAN", "program": "dft", "energy_above_hull_meV_per_atom": 94, "magnetic_order": "none"}, "notes_on_the_results": {"notes": ["The free electrons' plasma energy is 4.57 eV (5.0 across c and 3.7 along c). The plasmon is given for light polarised across c, where the crystal conducts best. That polarisation's ε₁ first rises through zero at 2.30 eV, but with an ε₂ of 11 that is too damped to count as a plasmon. The lowest zero that is sharp, or has little loss, is the plasmon at 12.65 eV.", "Up to 8 eV, the mean ε₂ of the transitions between bands has a local peak of 15 at 3.0 eV. For light polarised across c, the ε₂ of the transitions between bands is already over 1 at 0.3 eV, the lowest energy that is looked at, so no onset is given. A clear window, in which it stays under 1 just above the plasmon, is looked for only where the plasmon lies under 5 eV.", "At 633 nm, by axis, ε is −4.1 + 12i across c and 1.3 + 13i along c. Depending on the polarisation, it reflects 54% across c and 45% along c, a contrast of 8 points by the unrounded values.", "The absorption of a small sphere of it in water has no strong, clear peak between 0.5 and 5 eV, but rises to 78 μm² per μm³ by 5 eV. The sphere's plasmon needs ε₁ near −3.5 and a small ε₂.", "From 1.83 eV to 2.30 eV, ε₁ is negative for one polarisation and positive for another, and that is the widest of several such stretches. But to count as hyperbolic it has to be larger in size than ε₂ in both, and no such range is 0.05 eV wide. Within that stretch it comes nearest at 2.17 eV, where ε is −2.1 + 11i across c and 2.4 + 13i along c."]}, "run_times": {"this_property": ["r²SCAN single point with independent-particle optics (7 atoms, 9×9×9 k-mesh, 96 bands, k·p interpolation between the k-points): 55 s on 4 vCPUs (AMD EPYC)."]}}